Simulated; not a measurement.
{"material": "amorphous InGaZnO₄", "defect": "Tl in place of Ga", "method": "These results are calculated by density functional theory, in the hybrid HSE06 unless a key names another functional. The film is modelled by 6 periodic cells, with no surface, which were chosen from 8 for a low energy and a wide gap. First the learned potential PET-MAD-S 1.6 quenched them from the melt at about 60 K/ps, with springs to keep hot anions from pairing. r²SCAN then aged each by keeping whichever of over 100 local disturbances lowered it, and r²SCAN+rVV10 relaxed it to zero stress. Plain r²SCAN then relaxed its atoms once more. Each site is a random Ga atom of a cell. The film only relaxes about the defect, and isn't melted or annealed with it, so an impurity that was there during growth may be bonded otherwise. Our plane-wave PAW DFT code relaxed each charge at fixed volume and spin, first in r²SCAN (500 eV) from distorted starts and from the neighbouring charges' structures, and then in HSE06 (450 eV) from the best of those, at the k-point (¼, ¼, ¼), with Γ too for the band edges. Spin–orbit coupling and zero-point motion are left out. Charged cells have Kumagai and Oba's correction, and vertical levels that of Gake et al., both in our own code, with the film's dielectric constants from perturbation theory in r²SCAN, at Γ in one to three of its cells.", "known_error": "In our tests, mostly on vacancies, H and main-group guests in oxides and nitrides, a site's thermodynamic level in HSE06 moved by 0.05 eV in VASP at the same structures (root mean square), by 0.2 in a cell four times as large, and by 0.2 with 60% more starts, which moved a mean of six sites by 0.1. Most hardly moved, and a few by 1 eV or more. Those starts moved HSE06's vertical levels by 0.4 eV, and formation energies in both HSE06 and r²SCAN by 0.2, apart from two sites in Si₃N₄. Where we compared them, HSE06's gaps of such cells lay from about 1.5 eV under measured ones (SiO₂ and AlN) to about 1 over (Nb₂O₅), so whether a level near an edge is in a real film's gap isn't settled.", "check_against_measurements": "In HSE06, eleven vertical levels in amorphous oxides were 0.9 eV from measured absorption, photoemission and detrapping energies (root mean square), which misses our bar of 0.6, though an absorption also has the attraction that these leave out. The error in a change was 1.2 eV, against 2.1 for predicting none. HSE06's thermodynamic levels in two silicate glasses failed against redox potentials in melts: under 80% of pairs were in order, and changes were worse than predicting none. A melt compensates each charge and these cells don't, and the errors follow the defect's charge, by about 1 eV for each unit.", "definitions": "A level is the Fermi level at which two relaxed charges are equal in energy, whatever barrier lies between them. A vertical level keeps the atoms of its first charge, and has no attraction between electron and hole. Each method's edges are its own highest filled and lowest empty levels of the same cell with nothing added. They can be tail states, and they and the film's own traps can lie on the miscoordinated atoms that a fast quench leaves. U is the level at which a charge gains an electron less that at which it loses one. It is given only at sites where every carrier is on or beside the defect, and the spin on the Tl changes in both steps with no bond between anions made or broken, so its mean needn't be the difference of the mean levels. A carrier counts as spread if under about half of it lies in a sphere of 15 atoms' volume. So small a cell can't hold a shallow, hydrogen-like state. A state with no unpaired electron is spin-restricted. Each method has its own state of each charge, which is the lowest that it found, except that one with a spread carrier has to be 0.7 eV lower to count, and one with a carrier trapped elsewhere 0.5 eV. Charges that weren't tried can be lower, as the film itself can trap further carriers. A bond is any contact within 0.45 Å of the covalent radii's sum that no third atom bridges at over 80°. Formation energies have the Fermi level at the method's own valence edge, and exchange atoms with hcp Tl and α-Ga. They leave out what the glass itself gained, where undoing the defect shows a gain. If the Tl held all the change, its formal valence would be the charge plus 3. An atom's spin or share is that in its Voronoi cell.", "charges_tried": ["+1", "0", "−1", "−2"], "site": "3 of 6", "place_angstrom": [4.3, 9.15, 3.38], "bonds_of_the_Ga_that_was_there_in_r2scan": "O at 1.87, O at 1.90, O at 1.90, O at 1.98, O at 2.00 Å", "the_host_cells_atoms_by_number_of_bonds_in_r2scan": {"Ga": {"4": 9, "5": 6}, "In": {"5": 5, "6": 10}, "O": {"3": 24, "4": 36}, "Zn": {"4": 10, "5": 5}}, "structure_before_relaxing_made_from_the_r2scan_host": {"lattice_angstrom": [[11.193, -0.262, -0.136], [-0.263, 10.803, -0.078], [-0.131, -0.079, 10.673]], "positions_angstrom": {"Ga1": [0.13, 7.38, 0.63], "Ga2": [2.57, 9.74, 6.59], "Ga3": [3.86, 1.04, 4.49], "Ga4": [5.54, 6.13, 0.78], "Ga5": [6.96, 1.76, 7.5], "Ga6": [9.32, 9.32, 11.38], "Ga7": [7.17, 3.53, 2.09], "Ga8": [9.48, 0.46, 6.67], "Ga9": [1.56, 3.1, 3.45], "Ga10": [9.74, 8.74, 3.86], "Ga11": [3.21, 8.13, 0.65], "Ga12": [6.94, 7.1, 3.56], "Ga13": [5.36, 2.3, 10.32], "Ga14": [8.97, 8.47, 6.85], "In15": [2.09, 1.77, 6.79], "In16": [7.76, 2.2, 4.61], "In17": [4.68, 3.79, 7.03], "In18": [1.55, 6.71, 3.29], "In19": [4.29, 6.9, 5.77], "In20": [10.52, 3.91, 1.05], "In21": [4.56, 4.21, 3.6], "In22": [0.8, 10.43, 9.0], "In23": [10.08, 5.67, 8.34], "In24": [3.47, 1.12, 1.37], "In25": [7.38, 5.16, 6.05], "In26": [1.71, 4.87, 6.41], "In27": [4.36, 10.01, 8.98], "In28": [6.05, 9.75, 5.97], "In29": [10.47, 2.58, 8.89], "O30": [6.67, 5.79, 10.16], "O31": [5.87, 8.57, 9.52], "O32": [6.16, 5.68, 4.44], "O33": [0.9, 1.2, 2.87], "O34": [2.98, 0.22, 8.07], "O35": [9.38, 7.53, 10.98], "O36": [10.04, 7.03, 6.79], "O37": [8.85, 4.21, 4.88], "O38": [2.71, 8.86, 9.72], "O39": [5.22, -0.16, 4.45], "O40": [5.42, 5.82, 7.2], "O41": [2.51, 4.77, 2.8], "O42": [8.6, 4.72, 1.95], "O43": [3.66, 4.84, 5.39], "O44": [9.15, 9.92, 8.02], "O45": [8.77, 7.16, 3.83], "O46": [5.62, 4.69, 1.85], "O47": [3.22, 7.77, 4.12], "O48": [0.42, 6.83, 9.6], "O49": [-0.2, 3.56, 3.12], "O50": [3.35, 2.34, 3.22], "O51": [8.77, 1.85, 7.92], "O52": [-0.13, 6.12, 1.99], "O53": [9.45, 4.27, 9.84], "O54": [0.45, 5.91, 4.91], "O55": [8.03, 5.49, 7.95], "O56": [7.86, 10.2, 0.2], "O57": [9.86, 1.55, 5.19], "O58": [4.2, 8.91, 6.79], "O59": [9.37, 9.59, 5.44], "O60": [5.9, 2.95, 8.68], "O61": [3.92, 3.08, 0.32], "O62": [7.15, 2.77, 0.35], "O63": [11.04, 4.04, 7.35], "O64": [5.83, 8.32, 4.36], "O65": [7.58, 0.6, 5.98], "O66": [0.3, 1.29, 7.91], "O67": [6.65, 3.17, 6.26], "O68": [9.58, 9.92, 2.47], "O69": [3.78, 6.37, 0.36], "O70": [10.19, 1.86, 0.18], "O71": [6.25, 0.13, 8.1], "O72": [2.97, 10.47, 2.74], "O73": [1.63, 8.0, 1.54], "O74": [8.46, 1.89, 2.61], "O75": [1.28, 3.08, 5.32], "O76": [-0.26, 9.97, 10.75], "O77": [1.03, 9.05, 7.35], "O78": [1.89, 1.07, 10.51], "O79": [2.33, 6.77, 6.89], "O80": [4.07, 2.02, 6.03], "O81": [2.71, 3.54, 7.93], "O82": [0.37, 8.59, 4.12], "O83": [4.63, 8.82, 1.57], "O84": [7.16, 8.22, 7.02], "O85": [6.14, 2.79, 3.45], "O86": [6.78, 7.31, 1.72], "O87": [5.08, 0.62, 0.07], "O88": [1.14, 3.99, 0.0], "O89": [2.34, 0.1, 5.33], "Zn90": [9.83, 5.36, 3.58], "Zn91": [2.28, 2.82, 9.67], "Zn92": [7.39, 9.79, 8.87], "Zn93": [10.49, 3.36, 5.53], "Zn94": [0.44, 1.03, 1.0], "Zn95": [2.74, 4.76, 0.84], "Zn96": [8.29, 6.26, 0.84], "Zn97": [6.44, 6.92, 8.48], "Zn98": [6.34, 9.05, 0.74], "Zn99": [7.48, 4.16, 9.4], "Zn100": [1.2, 10.24, 3.52], "Zn101": [8.39, 1.27, 0.77], "Zn102": [10.22, 1.29, 3.25], "Zn103": [0.48, 7.66, 5.94], "Zn104": [1.86, 7.53, 8.55], "Tl105": [4.3, 9.15, 3.38]}}, "gap_in_hse06_ev": 2.7, "gap_in_r2scan_ev": 1.5, "levels": [{"charges": "+1/0", "above_valence_edge_in_hse06_ev": 0.5, "below_conduction_edge_in_hse06_ev": 2.2, "above_valence_edge_in_r2scan_ev": -0.09, "notes_on_hse06": ["Here a carrier lies mainly on the film's atoms beyond the defect's first neighbours at charge +1, in a trap that the film has anyway or that the defect made."]}, {"charges": "0/−1", "above_valence_edge_in_hse06_ev": 2.9, "below_conduction_edge_in_hse06_ev": -0.2, "above_valence_edge_in_r2scan_ev": 1.89, "notes_on_hse06": ["Here it lies above the conduction edge, so charge −1 is at best metastable."]}, {"charges": "−1/−2", "above_valence_edge_in_hse06_ev": 1.88, "below_conduction_edge_in_hse06_ev": 0.82, "above_valence_edge_in_r2scan_ev": 0.98}, {"charges": "0/−2", "above_valence_edge_in_hse06_ev": 2.39, "below_conduction_edge_in_hse06_ev": 0.31, "above_valence_edge_in_r2scan_ev": 1.43}], "vertical_levels": [{"from_charge": "−1", "to_charge": "0", "above_valence_edge_in_hse06_ev": 1.86, "below_conduction_edge_in_hse06_ev": 0.85}, {"from_charge": "−1", "to_charge": "−2", "above_valence_edge_in_hse06_ev": 3.45, "below_conduction_edge_in_hse06_ev": -0.75, "notes_on_hse06": ["Here it lies within the conduction band."]}, {"from_charge": "−2", "to_charge": "−1", "above_valence_edge_in_hse06_ev": 0.95, "below_conduction_edge_in_hse06_ev": 1.76}], "u_by_charge_in_hse06_ev": {"−1": -1.02}, "states_in_hse06": [{"charge": "+1", "unpaired_electrons": 1, "carriers": "some trapped elsewhere in the film", "lowest_of_the_charges_tried_at_fermi_levels": "below 0.50 eV", "formation_energy_in_r2scan_ev": 3.73, "correction_included_in_hse06_ev": 0.3, "bonds_of_the_added_Tl": "O at 2.12, O at 2.14, O at 2.19, O at 2.22, O at 2.31 Å", "atoms_with_most_spin": [{"atom": "O49", "spin": 0.84, "from_the_added_atom_angstrom": 7.1, "bonds": "Ga at 1.96, In at 2.15 Å"}], "other_minima": [{"uncorrected_energy_over_this_in_hse06_ev": 0.85, "unpaired_electrons": 1, "carriers": "on or beside the defect"}], "unpaired_electrons_tried_in_either_method": [1], "starts": {"HSE06": 4, "r²SCAN": 24}, "largest_force_ev_per_angstrom": 0.027, "relaxed_positions_of_atoms_that_moved_over_0.15_angstrom": {"Ga1": [0.03, 7.16, 0.65], "Ga3": [4.08, 1.13, 4.61], "Ga4": [5.03, 6.37, 0.51], "Ga7": [6.83, 3.96, 1.94], "Ga9": [1.61, 2.95, 3.48], "Ga10": [9.84, 8.59, 3.92], "Ga11": [2.81, 8.76, 0.8], "Ga12": [7.06, 7.11, 3.68], "In16": [7.63, 2.33, 4.45], "In19": [4.21, 6.93, 5.96], "In20": [10.3, 3.85, 1.01], "In21": [4.48, 4.39, 3.61], "O30": [6.49, 5.98, 10.27], "O32": [6.35, 5.56, 4.35], "O37": [8.89, 4.06, 4.94], "O38": [2.59, 8.94, 9.69], "O39": [5.39, -0.07, 4.29], "O41": [2.43, 4.6, 2.75], "O42": [8.45, 4.8, 1.94], "O44": [9.24, 10.02, 7.95], "O45": [8.87, 7.03, 4.01], "O46": [5.34, 5.14, 1.84], "O47": [3.23, 7.42, 4.15], "O50": [3.4, 2.19, 3.23], "O52": [-0.21, 5.93, 2.07], "O57": [10.27, 1.33, 5.28], "O59": [9.17, 9.51, 5.36], "O62": [7.05, 2.87, 0.44], "O64": [5.92, 8.16, 4.71], "O65": [7.58, 0.72, 5.85], "O66": [0.59, 1.47, 8.21], "O68": [9.74, 9.75, 2.51], "O69": [3.42, 6.08, -0.27], "O72": [2.85, 10.12, 2.12], "O73": [1.52, 7.75, 1.54], "O74": [8.61, 1.69, 2.77], "O77": [0.94, 9.27, 7.17], "O79": [2.3, 6.75, 7.11], "O83": [4.54, 8.14, 1.23], "O84": [7.23, 8.39, 7.22], "O85": [6.04, 2.97, 3.26], "O86": [7.05, 7.77, 1.99], "O88": [0.97, 3.8, -0.01], "O89": [2.57, 0.07, 5.15], "Zn91": [2.17, 2.7, 9.6], "Zn93": [10.47, 3.18, 5.68], "Zn95": [2.57, 4.66, 0.74], "Zn96": [8.08, 6.46, 0.95], "Zn99": [7.38, 4.32, 9.45], "Zn101": [8.27, 1.32, 0.92], "Zn102": [10.15, 0.77, 3.43], "Zn103": [0.58, 7.64, 6.09], "Zn104": [2.24, 6.97, 9.04], "Tl105": [4.44, 8.93, 3.3]}}, {"charge": "0", "unpaired_electrons": 0, "lowest_of_the_charges_tried_at_fermi_levels": "above 0.50 eV and below 2.39 eV", "formation_energy_in_r2scan_ev": 3.64, "bonds_of_the_added_Tl": "O at 2.12, O at 2.14, O at 2.18, O at 2.23, O at 2.30 Å", "unpaired_electrons_tried_in_either_method": [0], "starts": {"HSE06": 3, "r²SCAN": 14}, "largest_force_ev_per_angstrom": 0.014, "relaxed_positions_of_atoms_that_moved_over_0.15_angstrom": {"Ga1": [0.03, 7.21, 0.61], "Ga3": [4.04, 1.15, 4.59], "Ga4": [5.05, 6.38, 0.52], "Ga7": [6.82, 3.98, 1.95], "Ga8": [9.39, 0.4, 6.55], "Ga10": [9.83, 8.6, 3.88], "Ga11": [2.84, 8.79, 0.8], "Ga12": [7.1, 7.1, 3.68], "In16": [7.58, 2.3, 4.44], "In19": [4.22, 6.92, 5.94], "In20": [10.38, 3.83, 1.09], "In21": [4.42, 4.37, 3.58], "O30": [6.51, 5.98, 10.28], "O32": [6.35, 5.57, 4.37], "O37": [8.86, 4.02, 4.96], "O39": [5.37, -0.04, 4.31], "O41": [2.41, 4.65, 2.72], "O42": [8.45, 4.79, 1.96], "O44": [9.25, 10.01, 7.93], "O45": [8.92, 6.99, 3.98], "O46": [5.33, 5.15, 1.85], "O47": [3.23, 7.43, 4.14], "O57": [10.34, 1.28, 5.3], "O59": [9.14, 9.48, 5.34], "O62": [7.04, 2.88, 0.45], "O64": [5.96, 8.18, 4.69], "O65": [7.59, 0.72, 5.86], "O66": [0.61, 1.48, 8.23], "O68": [9.78, 9.77, 2.47], "O69": [3.44, 6.09, -0.29], "O70": [10.05, 1.84, 0.24], "O72": [2.89, 10.14, 2.13], "O73": [1.53, 7.8, 1.51], "O74": [8.46, 1.5, 2.8], "O77": [0.95, 9.26, 7.15], "O79": [2.33, 6.75, 7.1], "O83": [4.56, 8.15, 1.23], "O84": [7.22, 8.38, 7.22], "O85": [6.0, 2.99, 3.26], "O86": [7.07, 7.75, 1.98], "O88": [0.99, 3.79, -0.01], "O89": [2.55, 0.08, 5.14], "Zn90": [9.85, 5.19, 3.66], "Zn91": [2.17, 2.68, 9.59], "Zn93": [10.48, 3.16, 5.63], "Zn95": [2.57, 4.69, 0.72], "Zn96": [8.13, 6.44, 0.97], "Zn99": [7.41, 4.31, 9.49], "Zn101": [8.26, 1.32, 0.92], "Zn102": [10.21, 1.0, 3.36], "Zn103": [0.56, 7.65, 6.08], "Zn104": [2.27, 6.98, 9.03], "Tl105": [4.46, 8.94, 3.31]}}, {"charge": "−1", "unpaired_electrons": 1, "carriers": "on or beside the defect", "formation_energy_in_r2scan_ev": 5.53, "correction_included_in_hse06_ev": -0.05, "bonds_of_the_added_Tl": "O at 2.23, O at 2.28, O at 2.29, O at 2.37, O at 2.45 Å", "atoms_with_most_spin": [{"atom": "Tl105", "spin": 0.31}, {"atom": "O39", "spin": 0.13, "from_the_added_atom_angstrom": 2.3, "bonds": "Ga at 1.80, In at 2.19, Tl at 2.28 Å"}, {"atom": "O83", "spin": 0.1, "from_the_added_atom_angstrom": 2.4, "bonds": "Ga at 1.86, Ga at 1.90, Zn at 2.08, Tl at 2.37 Å"}], "unpaired_electrons_tried_in_either_method": [1], "starts": {"HSE06": 3, "r²SCAN": 29}, "largest_force_ev_per_angstrom": 0.009, "relaxed_positions_of_atoms_that_moved_over_0.15_angstrom": {"Ga1": [0.02, 7.17, 0.62], "Ga3": [4.06, 1.17, 4.61], "Ga4": [5.01, 6.31, 0.43], "Ga7": [6.81, 3.97, 1.95], "Ga10": [9.84, 8.58, 3.9], "Ga11": [2.85, 8.77, 0.8], "Ga12": [7.1, 7.1, 3.71], "In16": [7.52, 2.22, 4.45], "In19": [4.24, 6.95, 5.9], "In20": [10.35, 3.82, 1.11], "In21": [4.42, 4.37, 3.57], "O30": [6.52, 5.95, 10.25], "O32": [6.36, 5.53, 4.31], "O37": [8.85, 3.97, 4.94], "O38": [2.58, 8.93, 9.67], "O39": [5.48, 0.08, 4.45], "O41": [2.41, 4.64, 2.71], "O42": [8.44, 4.77, 1.95], "O44": [9.3, 10.01, 7.97], "O45": [8.93, 6.97, 4.01], "O46": [5.32, 5.11, 1.8], "O47": [3.25, 7.48, 4.14], "O52": [-0.22, 5.99, 2.03], "O57": [10.42, 1.25, 5.34], "O59": [9.18, 9.47, 5.35], "O62": [7.04, 2.84, 0.46], "O64": [6.01, 8.11, 4.83], "O65": [7.68, 0.71, 5.92], "O66": [0.57, 1.46, 8.21], "O68": [9.77, 9.75, 2.49], "O69": [3.44, 5.95, -0.41], "O70": [10.04, 1.84, 0.27], "O72": [2.8, 10.14, 2.06], "O73": [1.55, 7.73, 1.48], "O74": [8.47, 1.46, 2.83], "O77": [0.96, 9.28, 7.14], "O79": [2.33, 6.76, 7.09], "O83": [4.54, 8.04, 1.07], "O84": [7.28, 8.4, 7.29], "O85": [5.99, 2.97, 3.25], "O86": [7.09, 7.75, 2.0], "O88": [0.96, 3.78, -0.03], "O89": [2.57, 0.08, 5.14], "Zn90": [9.88, 5.18, 3.68], "Zn91": [2.19, 2.69, 9.59], "Zn93": [10.48, 3.15, 5.62], "Zn95": [2.55, 4.67, 0.72], "Zn96": [8.11, 6.43, 0.97], "Zn99": [7.42, 4.29, 9.47], "Zn101": [8.26, 1.28, 0.95], "Zn102": [10.22, 0.96, 3.41], "Zn103": [0.6, 7.65, 6.08], "Zn104": [2.26, 6.97, 9.02], "Tl105": [4.62, 8.99, 3.24]}}, {"charge": "−2", "unpaired_electrons": 0, "carriers": "on or beside the defect", "lowest_of_the_charges_tried_at_fermi_levels": "above 2.39 eV", "formation_energy_in_r2scan_ev": 6.51, "correction_included_in_hse06_ev": 0.25, "bonds_of_the_added_Tl": "O at 2.22, O at 2.24, Zn at 2.60 Å", "other_minima": [{"uncorrected_energy_over_this_in_hse06_ev": 0.72, "unpaired_electrons": 0}], "unpaired_electrons_tried_in_either_method": [0, 2], "starts": {"HSE06": 2, "r²SCAN": 47}, "largest_force_ev_per_angstrom": 0.012, "relaxed_positions_of_atoms_that_moved_over_0.15_angstrom": {"Ga1": [0.11, 7.17, 0.59], "Ga3": [4.01, 1.35, 4.66], "Ga4": [5.06, 6.31, 0.35], "Ga7": [6.8, 3.98, 2.0], "Ga10": [9.95, 8.62, 3.87], "Ga11": [3.03, 8.71, 0.93], "Ga12": [7.13, 7.41, 3.61], "In16": [7.39, 2.23, 4.54], "In17": [4.65, 3.82, 7.17], "In19": [4.2, 6.89, 5.9], "In20": [10.37, 3.84, 1.14], "In21": [4.38, 4.91, 3.57], "In22": [0.93, 10.29, 9.01], "In28": [6.16, 9.9, 5.97], "O30": [6.56, 5.94, 10.16], "O31": [5.95, 8.68, 9.35], "O32": [6.18, 6.11, 4.53], "O35": [9.44, 7.42, 10.8], "O37": [8.77, 4.09, 4.91], "O39": [5.65, 0.63, 4.6], "O41": [2.36, 4.61, 2.67], "O43": [3.68, 4.76, 5.53], "O45": [8.94, 7.08, 4.02], "O46": [5.37, 5.16, 1.74], "O47": [3.48, 6.92, 3.94], "O48": [0.47, 6.66, 9.58], "O49": [-0.31, 3.48, 3.19], "O50": [3.32, 2.2, 3.2], "O56": [8.0, 10.22, 0.13], "O57": [10.4, 1.38, 5.37], "O58": [4.25, 8.95, 6.58], "O60": [6.0, 3.01, 8.76], "O62": [6.99, 2.75, 0.62], "O64": [6.42, 8.95, 4.2], "O65": [7.81, 0.75, 6.02], "O66": [0.4, 1.31, 8.11], "O68": [9.78, 9.72, 2.43], "O69": [3.49, 5.89, -0.48], "O70": [10.06, 1.86, 0.33], "O72": [2.89, 10.13, 2.08], "O73": [1.66, 7.66, 1.46], "O74": [8.36, 1.38, 2.93], "O77": [1.02, 9.24, 7.15], "O79": [2.33, 6.76, 7.07], "O80": [4.01, 2.05, 6.31], "O82": [0.61, 8.55, 4.12], "O83": [4.69, 7.98, 1.02], "O85": [5.99, 3.36, 3.5], "O86": [7.31, 7.69, 1.82], "O87": [5.0, 0.64, -0.06], "O88": [0.94, 3.83, -0.05], "O89": [2.61, 0.12, 5.14], "Zn92": [7.48, 9.96, 8.86], "Zn95": [2.56, 4.71, 0.73], "Zn97": [6.53, 7.01, 8.38], "Zn98": [6.42, 8.88, 0.6], "Zn99": [7.43, 4.33, 9.37], "Zn100": [1.42, 10.22, 3.42], "Zn101": [8.3, 1.26, 0.99], "Zn102": [10.2, 1.06, 3.46], "Zn103": [0.58, 7.64, 6.09], "Zn104": [2.32, 6.99, 9.02], "Tl105": [5.94, 10.46, 2.6]}}]}